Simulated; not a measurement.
{"formula": "CsUIrO6", "space_group": "Imma", "property": "relaxed structure and formation energy", "method": {"name": "r²SCAN", "program": "The DFT code, and the DFT code for spin–orbit coupling, in r²SCAN's locally collinear form", "known_error": "On compounds of Pa to Cm in our tests, with or without rVV10, it missed over 50 measured formation enthalpies by 0.07 to 0.08 eV per atom and 147 volumes by 2.2% on average. Its competing phases and elements may have used any of our builds. Put on one zero, their energies agreed within 0.13 meV per atom in nine of ten, but about one magnetic run in fifty ended in another state."}, "notes": ["A learned potential took the relaxation's first steps, and DFT finished it. No distortion of lower symmetry was looked for, except any that an order of spins or orbitals brings, so the crystal may be unstable against one.", "The values with spin–orbit coupling rest on a further run, with no atom moved and the spins started along c. All the others leave it out. With Pa to Cm we haven't tested the coupling's effect on the formation energy against measurement, and it can differ much between functionals and between programs.", "The hull is built from a list of measured and predicted phases of these elements, in the same method. Most of those were relaxed by a learned potential and then loosely by DFT, which in a few left the potential's cell as it was.", "In our tests the cohesive energies of 22 transition metals missed by 0.4 eV per atom on average, and a compound carries its elements' errors in proportion.", "In our tests the cohesive energies of Th to Cm missed by up to 1 eV per atom.", "A label such as O1 counts that element's sites, in the structure's order.", "The formation energy is relative to bcc Cs, α-U, fcc Ir and O₂ molecules.", "Our list of phases has no other structure of this formula, so none was compared.", "Uranium has no stable isotope, so this crystal is radioactive.", "Its two gaps alone don't show whether spin–orbit coupling has inverted the bands.", "The magnetic orders were compared without spin–orbit coupling, which is strong on Ir, and can change which is lowest.", "r²SCAN can choose the wrong magnetic order, or give one to a crystal that really has none."], "caution": "Some of these results are doubtful; see the notes after them.", "values": {"formation_energy_eV_per_atom": -2.161, "energy_above_hull_meV_per_atom": 18, "cohesive_energy_eV_per_atom": 5.53, "band_gap_eV": 0.08, "gap_is_direct": false, "least_direct_gap_eV": 0.12, "density_g_per_cm3": 7.25, "volume_Å3_per_atom": 16.77, "magnetic_order": "antiferromagnetic", "kind_of_order_is_decided_in_this_method": true, "net_moment_μB_per_formula_unit": 0.0, "formation_energy_with_spin_orbit_eV_per_atom": -2.208, "band_gap_with_spin_orbit_eV": 0.08, "dimensions_of_bonding": 3, "is_polar": false, "nearest_neighbours_Å": {"Ir–O": 1.85, "U–O": 2.05, "Cs–O": 3.29}, "neighbours": {"Cs": "12 O at 3.29 to 3.62 Å [6 more O at 4.04 to 4.05 Å]", "U": "6 O (4 at 2.05 and 2 at 2.13 Å) [UO₆ octahedron]", "Ir": "6 O (2 at 1.85 and 4 at 1.97 Å) [IrO₆ octahedron]", "O1": "2 Ir at 1.85 Å (152° apart) and 1 Cs at 3.45 Å", "O2": "2 U at 2.13 Å (135° apart) and 3 Cs (1 at 3.29 and 2 at 3.62 Å)", "O3": "1 Ir at 1.97 Å, 1 U at 2.05 Å and 2 Cs at 3.31 and 3.60 Å"}, "shortest_distances_of_other_pairs_Å": {"Ir–Ir": 3.6, "U–Ir": 3.77, "U–U": 3.94}, "lowest_mixture_of_other_formulas": [{"formula": "Cs4U5O17", "space_group": "Pbcn", "share_of_atoms": 0.578, "formation_energy_eV_per_atom": -3.082}, {"formula": "IrO2", "space_group": "P4_2/mnm", "share_of_atoms": 0.2, "formation_energy_eV_per_atom": -0.949, "structure_is_from": "the Materials Project"}, {"formula": "CsIr2O6", "space_group": "Fd-3m", "share_of_atoms": 0.2, "formation_energy_eV_per_atom": -1.035, "structure_is_from": "Alexandria"}, {"formula": "O2", "space_group": "C2/m", "share_of_atoms": 0.022, "formation_energy_eV_per_atom": -0.028, "structure_is_from": "the Materials Project"}], "energy_above_that_mixture_meV_per_atom": 18}, "structure": {"cell": {"a": 7.192, "b": 7.871, "c": 10.664}, "sites": [["Cs", "4e", 0, 0.25, 0.6162], ["U", "4a", 0, 0, 0], ["Ir", "4c", 0.25, 0.25, 0.25], ["O", "4e", 0, 0.25, 0.2922], ["O", "4e", 0, 0.25, 0.9244], ["O", "16j", 0.2047, 0.0727, 0.1232]], "relaxed_in": "r²SCAN", "before_relaxation": {"source": "a calculated one from the Alexandria database", "space_group": "Imma", "cell": {"a": 7.303, "b": 7.922, "c": 10.764}, "sites": [["Cs", "4e", 0, 0.25, 0.6164], ["U", "4a", 0, 0, 0], ["Ir", "4c", 0.25, 0.25, 0.25], ["O", "4e", 0, 0.25, 0.298], ["O", "4e", 0, 0.25, 0.9248], ["O", "16j", 0.2015, 0.073, 0.1233]]}}, "notes_on_the_results": {"notes": ["Through its 6 O, U shares corners with 2 U (U–O–U 135°) and 4 Ir. Through its 6 O, Ir shares corners with 4 U and 2 Ir (Ir–O–Ir 152°). That count leaves out Cs.", "The band gap is indirect, from a point near k = (0.15, 0, 0.15) to a point near k = (0, 0.22, 0). At their nearest, the two edges' k-points lie 0.24 Å⁻¹ apart. The least direct gap lies at a point near k = (0, 0, 0.15). Here k is in the reciprocal axes of the conventional cell.", "Without a U, the gap in r²SCAN of a compound with moments on an open d shell can be several times too narrow.", "The two runs' gaps are 0.08 eV with the coupling and 0.09 eV without it. The gap with the coupling is given as it stands, so its difference from the ground state's own gap includes the change of PAW data.", "With spin–orbit coupling, Ir's spin density can point many ways within each atom, and r²SCAN has no unique form for that. The run with it takes the locally collinear form, which follows the spin's direction at each point. The gap and Ir's spin can depend strongly on that choice, and on the code. The projected form, which is the DFT code's default and takes only the spin along one axis, tends to give narrower gaps, and the multicollinear form wider ones. None is known to be the most accurate. We haven't tested this form's energies or densities of states against another code."]}, "run_times": {"relaxation_and_ground_state": ["The learned potential PET-OMat, first guess at the structure, which DFT may not use (18 atoms): 10 s on 4 vCPUs (AMD EPYC).", "r²SCAN single point, 2 runs (18 atoms): 18 s (45 k-points, spin-polarised) and 23 s (108 k-points, light settings) on 4 vCPUs (Intel Xeon).", "r²SCAN single point, 10 runs (spin-polarised): from 8 s (18 atoms, 108 k-points, light settings) to 51 s (18 atoms, 300 k-points) on 16 vCPUs, summing to 5.2 min.", "r²SCAN relaxation, 2 runs (18 atoms, 5×5×5 k-mesh, spin-polarised): 76 s (6 steps) and 5.7 min (8 steps) on 16 vCPUs.", "r²SCAN single point with band energies, 3 runs (18 atoms, 300 k-points, spin-polarised): from 25 s (bands at 15 k-points) to 1.8 min (bands at 241 k-points) on 16 vCPUs, summing to 3.3 min.", "r²SCAN single point with band energies (18 atoms, 5×5×5 k-mesh, bands at 18 k-points, spin-polarised): 27 s on 16 vCPUs (Intel Xeon).", "r²SCAN+SOC single point with band energies (18 atoms, 5×5×5 k-mesh, bands at 18 k-points, with a search for the band edges over many further k-points): 81 s on 16 vCPUs (Intel Xeon).", "Together these used 4.6 vCPU-hours."]}}